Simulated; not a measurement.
{"formula": "Y3GeO7", "space_group": "C222_1", "property": "band gap", "method": {"name": "HSE06, without phonons or spin–orbit coupling", "program": "dft", "known_error": "We have no test on such magnets, and in our tests on 44 magnetic insulators of 3d metals HSE06 missed the measured gap by 0.7 eV on average."}, "notes": ["Coordinates of k are in the reciprocal axes of the conventional cell.", "The remaining notes are on the crystal's structure and ground state.", "r²SCAN can choose the wrong magnetic order, or give one to a crystal that really has none."], "caution": "The crystal's structure or ground state is in some doubt; see the notes after the results.", "structure": {"cell": {"a": 7.468, "b": 10.108, "c": 7.345}, "sites": [["Y", "4a", 0.0271, 0, 0], ["Y", "8c", 0.2289, 0.272, 0.7549], ["Ge", "4a", 0.4863, 0, 0], ["O", "4b", 0, 0.134, 0.25], ["O", "4b", 0, 0.5609, 0.25], ["O", "4b", 0, 0.8625, 0.25], ["O", "8c", 0.189, 0.3874, 0.0317], ["O", "8c", 0.1964, 0.3749, 0.4744]], "relaxed_in": "r²SCAN", "starting_structure": "a calculated one from the Alexandria database"}, "values": {"band_gap_eV": 1.64, "gap_type": "direct", "valence_top_at": "zone-boundary point k = (0, 1, 0)", "conduction_bottom_at": "zone-boundary point k = (0, 1, 0)", "least_direct_gap_eV": 1.64, "sizes_of_the_largest_moments_within_atomic_spheres_μB": {"O": 0.44}}, "ground_state": {"method": "r²SCAN", "program": "dft", "energy_above_hull_meV_per_atom": 92, "band_gap_eV": 0.41, "magnetic_order": "ferromagnetic", "kind_of_order_is_decided_in_this_method": false}, "notes_on_the_results": {"notes": ["Both edges belong to the minority spin.", "The remaining notes are on the crystal's structure and ground state.", "The magnetic order is undecided, since the lowest states are too close to rank with confidence.", "The gap depends on the order: in r²SCAN and on the same k-points, another state, with opposed spins and no net moment, has a gap that is 0.09 eV wider."]}, "run_times": {"this_property": ["HSE06 single point with band energies (22 atoms, 36 k-points, bands at 4 k-points, spin-polarised): 86 s on 16 vCPUs (AMD EPYC)."]}}